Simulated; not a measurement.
{"formula": "Cs3Y2(NH2)9", "space_group": "R-3c", "property": "Bader charges", "method": {"name": "r²SCAN, with Bader's analysis of the density", "program": "our DFT code", "known_error": "In our tests on over 100 crystals, our DFT code's and VASP's mean charges of an element differed by 0.01 e in the median, and by about 0.3 e at most, in perchlorates, where our DFT code's match a calculation with all the electrons."}, "notes": ["A Bader charge is not an oxidation state: in a salt it's usually smaller, and in an alloy it also counts how the atoms share the space.", "Our own script averages the atoms' charges, and gives any maximum of the density on a bond between two like atoms of a non-metal or metalloid to those atoms.", "The remaining notes are on the crystal's structure and ground state.", "The gap in r²SCAN is typically 20 to 30% too narrow, by our tests."], "values": {"mean_charges_e": {"Cs": 0.83, "Y": 2.22, "N": -1.39, "H": 0.31}, "mean_basin_volumes_Å3": {"Cs": 36.6, "Y": 13.3, "N": 19.4, "H": 4.4}}, "structure": {"cell": {"a": 12.232, "c": 18.064}, "sites": [["Cs", "18e", 0.3586, 0, 0.25], ["Y", "12c", 0, 0, 0.1537], ["N", "18e", 0.8564, 0, 0.25], ["N", "36f", 0.0068, 0.163, 0.4152], ["H", "36f", -0.0051, 0.2388, 0.4088], ["H", "36f", 0.0495, 0.1748, 0.4653], ["H", "36f", 0.0732, 0.2319, 0.7604]], "relaxed_in": "r²SCAN", "starting_structure": "a calculated one from the Materials Project"}, "ground_state": {"method": "r²SCAN", "program": "our DFT code", "energy_above_hull_meV_per_atom": 0, "magnetic_order": "none"}, "run_times": {"this_property": ["Our DFT code, r²SCAN single point with Bader charges (64 atoms, 50 k-points): 17 s on 16 vCPUs (AMD EPYC)."]}}